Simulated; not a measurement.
{"formula": "TiTa3Nb2", "space_group": "Cmmm", "property": "Bader charges", "method": {"name": "r²SCAN, with Bader's analysis of the density", "program": "our DFT code", "known_error": "In our tests on over 100 crystals, our DFT code's and VASP's mean charges of an element differed by 0.01 e in the median, and by about 0.3 e at most, in perchlorates, where our DFT code's match a calculation with all the electrons."}, "notes": ["Sites are numbered by element in the order of the structure's list, and are given only where an element's atoms differ by 0.05 e or more.", "A Bader charge is not an oxidation state: in a salt it's usually smaller, and in an alloy it also counts how the atoms share the space.", "Our own script averages the atoms' charges, and gives any maximum of the density on a bond between two like atoms of a non-metal or metalloid to those atoms.", "Electrons between the atoms, as in an electride, count as an atom's unless the density has a maximum there.", "The values leave out spin–orbit coupling.", "The remaining notes are on the crystal's structure and ground state.", "r²SCAN can give a metal moments that are too large, or that the real one lacks, and can choose the wrong order."], "values": {"mean_charges_e": {"Ti": 0.94, "Ta": -0.3, "Nb": -0.02}, "charges_of_unlike_sites_e": {"Ta1": -0.49, "Ta2": -0.21}, "mean_basin_volumes_Å3": {"Ti": 11.8, "Ta": 19.8, "Nb": 18.1}}, "structure": {"cell": {"a": 4.635, "b": 13.994, "c": 3.312}, "sites": [["Ti", "2a", 0, 0, 0], ["Ta", "2c", 0.5, 0, 0.5], ["Ta", "4i", 0, 0.3336, 0], ["Nb", "4j", 0, 0.1662, 0.5]], "relaxed_in": "r²SCAN", "starting_structure": "a calculated one from the Alexandria database"}, "ground_state": {"method": "r²SCAN", "program": "our DFT code", "energy_above_hull_meV_per_atom": 41, "magnetic_order": "antiferromagnetic"}, "run_times": {"this_property": ["Our DFT code, r²SCAN single point with Bader charges (12 atoms, 432 k-points, spin-polarised): 44 s on 16 vCPUs (AMD EPYC)."]}}